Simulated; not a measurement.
{"formula": "Li2BeF4", "space_group": "R-3", "property": "relaxed structure and ground state", "method": {"name": "PBE0", "program": "dft", "in_general": "The crystal is relaxed with density functional theory in a plane-wave PAW code, using PBE0, a hybrid functional with a quarter of exact exchange, with spin. DFT starts from a learned potential's guess (PET-MAD or PET-OMat) where that lies near the starting structure, and from the starting structure too where the guess goes far. A few collinear magnetic orders are tried wherever a moment survives, and the relaxation keeps the starting symmetry unless such an order lowers it. All this is at 0 K, for perfectly ordered crystals, without zero-point energy, spin–orbit coupling, a Hubbard U or long-range dispersion forces. Here r²SCAN relaxes each crystal first and searches its magnetic orders. PBE0 then relaxes it again on a coarser k-mesh, and its energy is corrected to the usual mesh by the change that r²SCAN shows between the two. In HSE06, where we tested it, that leaves an error of about 2 meV per atom in an insulator, and up to 20 in a metal. Where both functionals give a crystal no moments and a gap of over 0.15 eV, and r²SCAN shows that the coarser mesh displaces its structure, that is corrected in the same way."}, "structure": {"cell": {"a": 13.327, "c": 8.901}, "sites": [["Li", "18f", 0.014, 0.2071, 0.0846], ["Li", "18f", 0.0198, 0.2136, 0.418], ["Be", "18f", 0.0137, 0.2103, 0.7506], ["F", "18f", 0.0044, 0.3218, 0.7503], ["F", "18f", 0.0744, 0.204, 0.8961], ["F", "18f", 0.0798, 0.2075, 0.6075], ["F", "18f", 0.1039, 0.2153, 0.2507]], "relaxed_in": "PBE0", "starting_structure": "a measured one from the Crystallography Open Database", "before_relaxation": {"space_group": "R-3", "cell": {"a": 13.29, "c": 8.91}, "sites": [["Li", "18f", 0.0163, 0.2073, 0.0849], ["Li", "18f", 0.0215, 0.2154, 0.4184], ["Be", "18f", 0.0155, 0.2117, 0.7507], ["F", "18f", 0.0059, 0.3232, 0.7514], ["F", "18f", 0.075, 0.2035, 0.8959], ["F", "18f", 0.0818, 0.2092, 0.6077], ["F", "18f", 0.1058, 0.2163, 0.2519]]}}, "values": {"volume_Å3_per_atom": 10.87, "density_g_per_cm3": 2.16, "formation_energy_eV_per_atom": -3.259, "band_gap_eV": 10.77, "least_direct_gap_eV": 10.77, "magnetic_order": "none"}, "measured": ["Measured at an unlisted temperature: a = 13.290 Å and c = 8.910 Å (Burns and Gordon, Acta Crystallographica 20, 135, 1966; COD 2310361). The relaxed volume is 0.5% larger. In the measured cell, the relaxed fractional coordinates put every atom within 0.03 Å of its measured place."], "notes_on_the_results": {"notes": ["Relaxed Li₂BeF₄: space group R-3, 42 atoms in the primitive cell, 10.87 Å³ per atom, 2.16 g/cm³", "Neighbours: Li1 and Li2 have 4 F at 1.85 to 1.89 Å [LiF₄ tetrahedron, angles 105 to 117°]. Be has 4 F (2 at 1.55 and 2 at 1.56 Å) [BeF₄ tetrahedron]. F1, F2, F3 and F4 have 1 Be at 1.55 to 1.56 Å and 2 Li at 1.85 to 1.89 Å. The shortest Li–Be distance is 2.96 Å and Li–Li 2.97 Å.", "Formation energy: −3.259 eV per atom, from bcc Li (space group Im-3m), hcp Be (space group P6_3/mmc) and F₂ molecules.", "Magnetism: no moments.", "r²SCAN had relaxed the crystal to 10.70 Å³ per atom.", "Band gap (PBE0): 10.77 eV, direct, at Γ. The valence bands are as high at a point near k = (0.07, 0, 0.27), to within 0.01 eV. On this structure r²SCAN's gap is 8.54 eV, and direct. Here k is in the reciprocal axes of the conventional cell."]}, "run_times": {"this_calculation": ["The learned potential PET-MAD, first guess at the structure, which DFT may not use (42 atoms): 11 s on 4 vCPUs (AMD EPYC).", "r²SCAN single point, 3 runs (42 atoms): from 6 s to 12 s (both of those: 5×5×5 k-mesh) on 16 vCPUs (AMD EPYC), summing to 26 s.", "r²SCAN single point (42 atoms, 2×2×2 k-mesh): 5 s on 4 vCPUs (AMD EPYC).", "r²SCAN relaxation (42 atoms, 3×3×3 k-mesh, 5 steps): 8 s on 16 vCPUs (AMD EPYC).", "PBE0 relaxation (42 atoms, 2×2×2 k-mesh, 5 steps): 64 s on 16 vCPUs (Intel Xeon).", "r²SCAN single point with band energies, 2 runs (42 atoms, 3×3×3 k-mesh): 7 s (bands at 22 k-points) and 20 s (bands at 47 k-points) on 16 vCPUs (AMD EPYC).", "PBE0 single point with band energies (42 atoms, 3×3×3 k-mesh, bands at 1 k-point): 46 s on 16 vCPUs (AMD EPYC).", "Together these used 47 vCPU-minutes."]}}